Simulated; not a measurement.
{"formula": "BaCaZn2Si2", "space_group": "P-3m1", "property": "plasma frequency and Fermi velocity", "method": {"name": "r²SCAN", "program": "The DFT code and BoltzTraP2 26.3.1", "known_error": "In our tests on 28 metals, its plasma frequencies missed the measured ones by 13% in the median and were mostly too high, most of all in the magnets Fe and FeSn, at 1.7 and 2.6 times the measured."}, "notes": ["BoltzTraP2 interpolated the bands from 449 irreducible k-points. The sums over the Fermi surface are at 300 K, without spin–orbit coupling. The plasma frequency is Drude's, unscreened. All electrons are taken to have one mean free path λ, which isn't calculated. Correlations that make electrons heavier are left out."], "structure": {"cell": {"a": 4.282, "c": 8.975}, "sites": [["Ba", "1a", 0, 0, 0], ["Ca", "1b", 0, 0, 0.5], ["Zn", "2d", "1/3", "2/3", 0.2811], ["Si", "2d", "1/3", "2/3", 0.727]], "relaxed_in": "r²SCAN", "starting_structure": "a calculated one from the Open Quantum Materials Database"}, "values": {"plasma_frequency_eV": 1.89, "rms_fermi_velocity_1e5_m_per_s": 3.97, "resistivity_times_mean_free_path_1e-16_ohm_m2": 62.6, "lowest_plasma_frequency_eV": 1.0, "highest_plasma_frequency_eV": 2.2, "resistivity_times_mean_free_path_along_best_axis_1e-16_ohm_m2": 47.8, "resistivity_times_mean_free_path_along_worst_axis_1e-16_ohm_m2": 165}, "ground_state": {"method": "r²SCAN", "program": "dft", "energy_above_hull_meV_per_atom": 1, "magnetic_order": "none"}, "notes_on_the_results": {"notes": ["The plasma frequency is 2.20 eV in the ab plane and 1.00 along c, with a root mean square of 1.89. On their own k-mesh, these sums have 0.21 states per eV and atom at the Fermi level.", "The resistivity times λ is 47.8 × 10⁻¹⁶ Ω m² in the ab plane and 165 along c, with a harmonic mean of 62.6."]}, "run_times": {"this_property": ["r²SCAN single point with band energies, 2 runs (6 atoms, 405 k-points): 14 s (bands at 69 k-points) and 21 s (bands at 192 k-points) on 4 vCPUs (AMD EPYC).", "r²SCAN single point with band energies, 3 runs (6 atoms, 405 k-points): from 10 s (bands at 449 k-points) to 15 s (bands at 320 k-points) on 16 vCPUs (AMD EPYC), summing to 35 s.", "BoltzTraP2, band interpolation and Boltzmann transport, 3 runs (6 atoms, 6 bands): from 3 s (69 irreducible k-points) to 5 s (449 irreducible k-points) on 4 vCPUs (Intel Xeon), summing to 11 s.", "Together these used 12 vCPU-minutes."]}}